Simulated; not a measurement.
{"formula": "CrVO4", "space_group": "Cmcm", "property": "dielectric response", "method": {"name": "r²SCAN+U (U = 1 eV on Cr and 1 eV on V) finite displacements for the vibrations and the Born charges, by forces and Berry phases, and HSE06 perturbation theory for the electronic permittivity, at 0 K, in its magnetic order", "program": "dft", "known_error": "In our tests of this method on magnetic insulators in which HSE06 gave a value, most of them with a U, the electronic permittivity was typically 5% from the measured one (12 crystals, whose mean errors reached 10%), and the static one typically 7% (15, many measured at room temperature, whose mean errors reached 21%)."}, "notes": ["Perturbation theory here doesn't take r²SCAN with spin, so the electronic permittivity is HSE06's, on the same structure.", "The indices and the reflectance, at normal incidence, hold well below the gap and above the vibrations, and the polarisability is by Clausius and Mossotti's relation. A single permittivity is a mean over directions, and the single index and the reflectance follow from the mean electronic permittivity. The principal indices are listed lowest first, and the birefringence is their spread.", "Tensors have x along a and y in the plane of a and b, and a Born tensor is that of the atom at its site's listed position, with a row for each direction of the field. An element's sites are numbered in the structure's order.", "The listed frequencies are harmonic, at Γ and transverse, with each degenerate set given once. Stability away from Γ wasn't calculated.", "The remaining notes are on the crystal's structure and ground state.", "In our tests on oxides, the gap in r²SCAN with a U missed measured ones by 0.5 eV on average, and was about as often too wide as too narrow.", "r²SCAN+U can choose the wrong magnetic order, or give one to a crystal that really has none."], "structure": {"cell": {"a": 5.57, "b": 8.249, "c": 6.014}, "sites": [["Cr", "4a", 0, 0, 0], ["V", "4c", 0, 0.3561, 0.25], ["O", "8f", 0, 0.2362, 0.0297], ["O", "8g", 0.2349, 0.9787, 0.25]], "relaxed_in": "r²SCAN+U (U = 1 eV on Cr and 1 eV on V)", "starting_structure": "a measured one from the Crystallography Open Database"}, "values": {"static_permittivity": 8.94, "electronic_permittivity": 4.61, "ionic_permittivity": 4.33, "refractive_index": 2.15, "principal_refractive_indices": [2.102, 2.169, 2.173], "birefringence": 0.071, "reflectance_below_the_gap": 0.133, "electronic_polarisability_Å3_per_formula_unit": 9.01, "static_permittivity_tensor": [[9.75, 0, 0], [0, 9.06, 0], [0, 0, 8.0]], "electronic_permittivity_tensor": [[4.7, 0, 0], [0, 4.72, 0], [0, 0, 4.42]], "born_charges_e": [{"site": "Cr", "mean": 3.57, "tensor": [[3.41, 0, 0], [0, 3.59, -1.33], [0, 0.85, 3.7]]}, {"site": "V", "mean": 4.27, "tensor": [[4.81, 0, 0], [0, 4.34, 0], [0, 0, 3.67]]}, {"site": "O1", "mean": -1.65, "tensor": [[-0.63, 0, 0], [0, -2.37, -1.16], [0, -1.53, -1.93]]}, {"site": "O2", "mean": -2.27, "tensor": [[-3.48, 1.39, 0], [1.67, -1.59, 0], [0, 0, -1.76]]}], "infrared_active_frequencies_cm-1": [198, 234, 257, 332, 344, 359, 410, 417, 424, 454, 460, 655, 717, 855, 936], "permittivity_that_each_adds": [0.01, 0.13, 0.04, 0.27, 0.03, 0.01, 0.2, 0.42, 0.04, 0.54, 0.51, 1.19, 0.42, 0.35, 0.18], "other_optical_frequencies_cm-1": [168, 195, 224, 255, 268, 276, 308, 383, 395, 407, 424, 441, 446, 498, 689, 765, 942, 943], "highest_polar_longitudinal_frequency_cm-1": 1017}, "measured": ["The measured highest Raman-active phonon that isn't an LO mode is 930 cm⁻¹, by Raman spectroscopy, on a polycrystal (Botella et al., arXiv:2004.08072, 2020).", "A measured frequency includes anharmonicity, which a harmonic one leaves out, and a mode that the measurement doesn't see can lie higher.", "Measured: highest zone-centre phonon 930 cm⁻¹ (powder, Raman spectroscopy)."], "ground_state": {"method": "r²SCAN+U", "program": "dft", "energy_above_hull_meV_per_atom": 0, "magnetic_order": "antiferromagnetic"}, "notes_on_the_results": {"notes": ["Of the 4.33 that the ions add to the mean permittivity, 1.19 comes from the vibration at 655 cm⁻¹ (kinetic energy 67% O and 33% V), 0.54 from that at 454 cm⁻¹ (71% O and 29% Cr) and 0.51 from that at 460 cm⁻¹ (75% O and 22% Cr). The lowest vibration that adds 0.1 or more is at 234 cm⁻¹ (50% Cr, 30% V and 21% O), and adds 0.13. The polar vibrations' mean frequency, weighted by what each adds and taken over inverse squares, is 478 cm⁻¹.", "The lowest optical vibration's kinetic energy is 51% O and 49% V, and the highest one's 87% O and 13% V.", "The structure's symmetry forbids piezoelectricity.", "For comparison, the crystal was relaxed again and calculated wholly in PBEsol, with a U of 2.8 eV on Cr and 2.4 eV on V. Its volume there is 0.2% smaller. That gives a mean electronic permittivity of 5.53 and a static one of 9.70, with the lowest vibration at 160 cm⁻¹. That relaxation, and any run in PBEsol with phonons or Berry phases, count in this record's times, but not in its values."]}, "run_times": {"this_property": ["r²SCAN+U finite-difference Γ-point phonons with their ground state (12 atoms, 128 k-points, spin-polarised): 5.7 min on 16 vCPUs (AMD EPYC).", "r²SCAN+U single point with Berry-phase polarisation, 6 runs (12 atoms, 180 k-points, spin-polarised): 19 to 54 s each on 16 vCPUs, summing to 3.8 min.", "r²SCAN+U single point with Berry-phase polarisation, 8 runs (12 atoms, 180 k-points, spin-polarised): 71 s to 6.5 min each on 4 vCPUs, summing to 19 min.", "HSE06 single point (12 atoms, 45 k-points, spin-polarised): 14 s on 16 vCPUs (AMD EPYC).", "HSE06 DFPT permittivity and Born charges with their ground state (12 atoms, 45 k-points, spin-polarised): 9.0 min on 16 vCPUs (AMD EPYC).", "PBEsol+U single point, 2 runs (12 atoms, spin-polarised): 8 s (60 k-points) and 14 s (288 k-points) on 4 vCPUs.", "PBEsol+U relaxation (12 atoms, 60 k-points, spin-polarised, 6 steps): 9 s on 4 vCPUs (AMD EPYC 9R45).", "PBEsol+U single point with band energies, 2 runs (12 atoms, 288 k-points, spin-polarised): 21 s (bands at 113 k-points) and 32 s (bands at 42 k-points) on 4 vCPUs (Intel Xeon 6975P-C).", "PBEsol+U DFPT Γ-point phonons, permittivity and Born charges with their ground state (12 atoms, 128 k-points, 512-point k-mesh for the field's response in a reduced basis, spin-polarised): 2.8 min on one H100 GPU.", "Together these used 6.4 vCPU-hours and 2.8 min of an H100."]}}